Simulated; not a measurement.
{"formula": "Ra2YCo3O7", "space_group": "P2/m", "property": "magnetic ground state among collinear orders", "method": {"name": "r²SCAN+U (U = 2.3 eV on Co)", "program": "dft", "known_error": "On oxides and halides with a U in our tests, it told rightly whether a magnet has a net moment or is an antiferromagnet in 158 of 184, missed measured ordered moments by 0.3 μB on average, and gave an order to 10 of 11 that really have none."}, "notes": ["The moments are spins alone, and a site's is that within a sphere whose radius is about 0.4 of its atom's shortest bond.", "A label such as Co1 counts that element's sites, in the structure's order.", "The values with spin–orbit coupling rest on a further run, with no atom moved and the spins started along c. All the others leave it out.", "The polarisation is averaged over about 0.1 eV.", "Moments that are too large can reverse the polarisation's sign, as they do in iron.", "Nearly all the compounds of Ra from which the hull is built are copies of like elements' compounds, so a missing competing phase is likelier than usual.", "With a U, an order of the d orbitals can distort a crystal far more than it really does."], "caution": "Some of these results are doubtful; see the notes after them.", "structure": {"cell": {"a": 3.969, "b": 3.945, "c": 11.604, "beta": 90.42}, "sites": [["Ra", "2m", 0.0086, 0, 0.3178], ["Y", "1a", 0, 0, 0], ["Co", "1h", 0.5, 0.5, 0.5], ["Co", "2n", 0.4971, 0.5, 0.849], ["O", "1f", 0, 0.5, 0.5], ["O", "2m", 0.4974, 0, 0.8785], ["O", "2n", 0.0024, 0.5, 0.1207], ["O", "2n", 0.4949, 0.5, 0.6615]], "relaxed_in": "r²SCAN+U (U = 2.3 eV on Co)", "starting_structure": "a guess, made by putting other elements into another crystal's structure, with its cell estimated from like compounds, by learned potentials and a fit to DFT's volumes"}, "values": {"magnetic_order": "ferrimagnetic", "kind_of_order_is_decided_in_this_method": false, "net_moment_μB_per_formula_unit": 2.45, "magnetisation_T": 0.16, "site_moments_μB": {"Co1": 2.15, "Co2": [2.41, -2.41], "O2": [0.03, -0.03], "O3": [0.03, -0.03], "O4": [0.06, 0.02]}, "spin_polarisation_at_fermi_level_percent": 36, "with_spin_orbit": {"sizes_of_spin_moments_μB": {"Co": {"from": 2.13, "to": 2.43}}, "net_spin_moment_μB_per_formula_unit": 2.42}, "without_it_on_the_same_k_points": {"sizes_of_spin_moments_μB": {"Co": {"from": 2.14, "to": 2.43}}, "net_spin_moment_μB_per_formula_unit": 2.42}, "list_of_orders": [{"order": "spins opposed in all of the Co2–Co2 pairs at 3.51 Å, none of the Co1–Co1 pairs at 3.94 Å, none of the Co2–Co2 pairs at 3.94 Å, none of the Co1–Co1 pairs at 3.98 Å and none of the Co1–Co2 pairs at 4.05 Å", "energy_meV_per_magnetic_atom": -2.8}, {"order": "the ground state's order (spins opposed in all of the Co2–Co2 pairs at 3.51 Å, none of the Co1–Co1 pairs at 3.94 Å, none of the Co2–Co2 pairs at 3.94 Å, none of the Co1–Co1 pairs at 3.98 Å and half of the Co1–Co2 pairs at 4.05 Å)", "energy_meV_per_magnetic_atom": -1.0}, {"order": "parallel spins", "energy_meV_per_magnetic_atom": 0}, {"order": "spins opposed in none of the Co2–Co2 pairs at 3.51 Å, all of the Co1–Co1 pairs at 3.94 Å, all of the Co2–Co2 pairs at 3.94 Å, all of the Co1–Co1 pairs at 3.98 Å and all of the Co1–Co2 pairs at 4.05 Å", "energy_meV_per_magnetic_atom": 91}]}, "ground_state": {"method": "r²SCAN+U", "program": "dft", "energy_above_hull_meV_per_atom": 63}, "notes_on_the_results": {"notes": ["By their coarse meshes of k-points, the list's energies can be several meV off.", "The crystal's structure is within 0.1 Å of space group Pmmm.", "The crystal's relaxation began in space group Pmmm with 13 atoms in the primitive cell, and didn't keep that symmetry.", "The magnetic order is undecided, since the lowest states are too close to rank with confidence. One of them has opposed spins and no net moment, and the values are for another. Spins are opposed in all of the Co2–Co2 pairs at 3.50 Å and in none of the Co1–Co1 pairs at 3.94 Å. The pairs that O bridges at over 140° are Co–O–Co at 3.94 Å (160°) and 3.97 Å (160 to 180°), all parallel; and Co–O–Co at 4.05 Å (179°), half opposed.", "This is the lowest state found from 19 collinear starts. The list's distances and energies, per Co, are from rougher runs with fewer k-points, on the structure relaxed from parallel spins. With the two compared states relaxed and with the full k-points, this state lies 8.6 meV per Co below parallel spins. The order that is lowest in the list ends 3.8 meV per Co above this one. The list leaves out further states, from +2.0 up.", "The electrons with a U may settle in several states, and this is the lowest that a search found in this cell. The orbitals with a U have less symmetry than the starting structure, and the atoms were free to follow. A run that starts from free atoms' orbitals, with high parallel spins, ends instead in another metallic state. Before DFT's relaxation, which may have begun from a structure that a learned potential had relaxed, that lies 37 meV per atom above the lowest state that a search of the orbitals finds.", "The crystal comes out as a metal with its U, which suits insulators: a U favours moments, and an order of charges or orbitals that would open a gap can be missed."]}}